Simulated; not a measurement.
{"formula": "Nb5C2", "space_group": "C2/c", "property": "optical response and colour of a metal", "method": {"name": "r²SCAN", "program": "dft", "known_error": "In our tests on 21 metals, its reflectance near 633 nm missed the measured one by 4 percentage points in the median, but by 19 to 28 in copper, TiN and AuAl₂, and in an earlier test by 38 in VN."}, "notes": ["The spectrum is that of independent particles, without local fields or spin–orbit coupling. The free electrons' damping isn't calculated, but taken as 0.1 eV. The transitions between bands are smeared by 0.1 eV, and their lifetimes, which would smooth peaks and dips, are left out.", "A reflectance is a flat surface's at normal incidence, and the colour is that of its mirror reflection in daylight. They and ε are means over polarisations. The film is free-standing and has that mean ε, and the sunlight is AM1.5G. The sphere is far smaller than the wavelength, and a value for a range is a mean over photon energy.", "The lowest plasmon is taken as the first energy at which ε₁ rises through zero with an ε₂ under 2, or under 5 if that zero is sharp. The strongest peak of energy loss can lie far higher. Over 8 eV ε₁ often grazes zero, so the plasmon can be many eV wide, and another zero could have counted. Its energy hasn't been tested against measurement."], "structure": {"cell": {"a": 13.884, "b": 5.477, "c": 5.715, "beta": 107.59}, "sites": [["Nb", "4e", 0, 0.1027, 0.25], ["Nb", "8f", 0.1019, 0.4039, 0.9187], ["Nb", "8f", 0.2005, 0.094, 0.6536], ["C", "8f", 0.1501, 0.2517, 0.2888]], "relaxed_in": "r²SCAN", "starting_structure": "a calculated one from the Alexandria database"}, "values": {"unscreened_plasma_energy_of_free_electrons_eV": 2.63, "least_unscreened_plasma_energy_over_polarisations_eV": 2.39, "polarisation_of_plasmon_and_onset": "in the direction in which the crystal conducts best", "lowest_plasmon_eV": 21.39, "interband_onset_eV": null, "reflectance_percent": {"450 nm": 50, "550 nm": 53, "633 nm": 54, "650 nm": 55}, "permittivity_at_633_nm": {"ε1": 2.4, "ε2": 23}, "interband_ε2": {"0.5 eV": 73, "0.75 eV": 59, "1 eV": 43, "1.25 eV": 35, "1.5 eV": 30, "2 eV": 23, "3 eV": 17, "5 eV": 12}, "colour_CIELAB": {"L*": 78, "a*": 0, "b*": 2, "C*": 2}, "sunlight_absorbed_by_an_opaque_piece_percent": 42, "daylight_through_a_10_nm_film_percent": 21, "width_of_hyperbolic_range_eV": 0.0, "absorption_of_a_small_sphere_in_water_um2_per_um3": {"400 to 700 nm": 12, "700 to 1350 nm": 4.3}, "mean_interband_ε2_from_800_to_2500_nm": 46}, "ground_state": {"method": "r²SCAN", "program": "dft", "energy_above_hull_meV_per_atom": 89, "magnetic_order": "none"}, "notes_on_the_results": {"notes": ["The free electrons' plasma energy is 2.63 eV (2.8 at 36° from c, 2.6 at 53° from a and 2.4 along b). The plasmon is given for light polarised in the direction in which the crystal conducts best. That polarisation's ε₁ first rises through zero at 0.44 eV, but with an ε₂ of 78 that is too damped to count as a plasmon. The lowest zero that is sharp, or has little loss, is the plasmon at 21.39 eV.", "For light polarised in the direction in which the crystal conducts best, the ε₂ of the transitions between bands is already over 1 at 0.3 eV, the lowest energy that is looked at, so no onset is given. A clear window, in which it stays under 1 just above the plasmon, is looked for only where the plasmon lies under 5 eV.", "At 633 nm, depending on the polarisation, the reflectance runs from 53 to 55%, a contrast of 3 points by the unrounded values.", "The absorption of a small sphere of it in water has no strong, clear peak between 0.5 and 5 eV, but rises to 43 μm² per μm³ by 5 eV. The sphere's plasmon needs ε₁ near −3.5 and a small ε₂.", "From 2.32 eV to 3.10 eV, ε₁ is negative for one polarisation and positive for another, and that is the widest of several such stretches. But to count as hyperbolic it has to be larger in size than ε₂ in both, and no such range is 0.05 eV wide. Within that stretch it comes nearest at 2.52 eV, where ε is −0.81 + 19i along b and 4.0 + 20i nearly perpendicular to the bc plane."]}, "run_times": {"this_property": ["r²SCAN single point with independent-particle optics (14 atoms, 336 k-points, 114 empty bands): 32 min on 16 vCPUs (AMD EPYC)."]}}